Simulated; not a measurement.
{"material": "amorphous Hf₄₄Ta₂₉Al₂₂Sc₅ oxide", "nominal_atomic_percent": {"Al": 7.31, "Hf": 14.62, "O": 66.78, "Sc": 1.66, "Ta": 9.63}, "how_its_cells_were_made": "The learned potential PET-MAD-S 1.6 cooled 6 melts of about 99 atoms (starting temperature 4100 to 4500 K) at 91 to 99 K/ps, with its pressure corrected to DFT's, to 45% of their starting temperature, and then to 300 K in a few ps. VASP, in r²SCAN+rVV10 without spin, then relaxed each glass's atoms and volume at 0 K. Springs kept the hot anions from pairing. So fast a quench leaves more disorder than a real glass has, and the composition may really crystallise or unmix.", "cell": "Number 6 of 6. One cell's values scatter about the glass's.", "atoms_in_the_cell": {"Al": 7, "Hf": 15, "O": 66, "Sc": 2, "Ta": 9}, "structure": {"method": "A learned potential's quench, last relaxed in r²SCAN+rVV10 by our DFT code.", "cubic_cell_side_angstrom": 10.657, "positions_angstrom": {"Al": [[9.09, 6.54, 2.65], [3.84, 9.74, 9.17], [1.5, 4.41, 2.6], [8.19, 2.78, 3.06], [1.0, 0.11, 8.67], [8.59, 4.18, 6.12], [2.64, 2.18, 4.35]], "Hf": [[6.7, 8.38, 9.42], [6.6, 5.75, 0.89], [10.21, 8.62, 0.38], [6.05, 10.53, 6.66], [8.36, 0.31, 10.08], [6.81, 2.89, 9.05], [9.03, 7.6, 5.93], [2.22, 7.61, 10.27], [4.37, 5.03, 3.61], [10.15, 4.7, 0.31], [1.06, 7.34, 3.38], [2.91, 9.96, 2.02], [3.26, 2.04, 7.66], [9.33, 10.07, 3.4], [6.12, 0.71, 1.56]], "O": [[5.64, 9.37, 5.0], [0.26, 6.81, 10.56], [1.64, 8.3, 1.55], [7.98, 3.62, 4.57], [8.59, 8.83, 9.93], [6.99, 6.71, 8.39], [1.79, 6.48, 8.36], [2.92, 8.44, 8.45], [5.01, 9.7, 2.4], [4.8, 1.37, 6.27], [3.54, 9.22, 0.16], [0.72, 10.35, 3.22], [3.18, 5.89, 10.49], [2.37, 5.77, 3.47], [1.09, 9.91, 7.11], [0.68, 8.41, 5.17], [0.17, 5.61, 2.26], [2.65, 6.92, 5.9], [7.32, 1.85, 0.22], [6.56, 10.15, 10.59], [3.19, 9.55, 6.02], [9.36, 2.42, 6.84], [7.39, 1.03, 5.69], [2.03, 1.41, 5.85], [1.01, 3.43, 1.04], [7.42, 0.94, 8.26], [1.25, 2.9, 3.54], [2.22, 3.82, 7.33], [7.91, 5.98, 6.07], [4.89, 7.21, 3.68], [0.92, 9.38, 9.82], [3.07, 3.17, 9.7], [4.3, 1.34, 1.08], [9.24, 3.36, 1.74], [10.08, 10.62, 5.37], [9.21, 1.37, 3.3], [1.04, 1.86, 8.33], [9.85, 8.19, 2.37], [5.52, 4.88, 5.3], [1.81, 0.96, 1.13], [2.88, 0.45, 8.8], [9.72, 0.04, 0.97], [6.55, 2.04, 3.05], [8.12, 8.78, 4.46], [5.87, 7.43, 0.22], [2.95, 0.57, 3.72], [3.24, 3.89, 2.02], [5.37, 9.53, 8.33], [10.35, 7.58, 7.41], [5.77, 4.78, 2.35], [5.05, 2.3, 8.58], [7.97, 9.39, 6.97], [5.27, 7.3, 6.46], [8.61, 5.92, 0.98], [9.26, 3.54, 9.36], [7.33, 7.05, 2.73], [2.68, 8.71, 3.76], [4.06, 3.15, 4.39], [6.42, 4.46, 10.13], [7.47, 10.0, 2.44], [0.86, 4.51, 9.43], [10.19, 4.71, 6.7], [4.55, 5.15, 8.03], [7.09, 3.85, 7.19], [9.81, 0.28, 8.57], [9.83, 6.62, 4.3]], "Sc": [[0.07, 1.78, 2.04], [6.03, 2.72, 5.06]], "Ta": [[1.49, 7.98, 7.09], [0.06, 3.49, 8.02], [6.12, 5.7, 7.03], [4.03, 8.03, 5.22], [8.95, 0.54, 6.81], [1.6, 10.31, 5.04], [2.88, 2.54, 0.77], [2.84, 4.99, 8.82], [6.44, 8.63, 3.34]]}}, "density": {"method": "The volume that VASP's r²SCAN+rVV10 gave after the learned potential's quench.", "known_error": "It was 4% from the measured density (root mean square) in 45 oxide glasses and dense films.", "g_per_cm3": 7.74}, "thermal_conductivity": {"method": "Calculated by the harmonic theory of Allen and Feldman, in r²SCAN+rVV10 without spin, by our plane-wave PAW DFT code. That relaxed the cell's atoms again at its volume, to 0.003 eV/Å, and found its force constants by perturbation theory, at 500 eV and Γ. They were interpolated to 4×4×4 wavevectors, with the long-ranged forces of the Born charges. A mode's diffusivity sums its couplings to the others by the heat flux, and we gave that sum's delta function a Gaussian's standard deviation of 1.2 meV, which is four spacings of the lower half of the modes. The modes have Bose–Einstein statistics, and the structure is frozen at every temperature. Anharmonicity, the long free paths of sound waves, any electrons' heat and a film's interfaces are left out.", "known_error": "It usually reads low, and it failed its check on films. For about 55 bulk oxide glasses at room temperature, it gave a median 0.8 of the measured value, and 0.65 to 1.1 for eight in ten. About a quarter of those were measured as diffusivities, which we multiplied by our own heat capacities. For 19 oxide and nitride films the median was 0.8 too, but that range was 0.5 to 1.6, and it predicted the changes between one laboratory's films no better than assuming none. In–Zn and In–Ga–Zn oxides read 0.45 to 0.75, and no oxide of Hf or Zr could be checked. Other temperatures are nearly unchecked, and the cold values can be much lower still, as Si₃N₄'s was at 100 K.", "at_300_k_w_per_m_k": 0.818, "along_x_y_and_z_at_300_k_w_per_m_k": [0.877, 0.784, 0.792], "by_temperature_w_per_m_k": {"100 K": 0.374, "150 K": 0.535, "200 K": 0.659, "250 K": 0.751, "300 K": 0.818, "400 K": 0.903, "500 K": 0.952, "600 K": 0.981}}, "dielectric_response": {"method": "Perturbation theory in r²SCAN+rVV10 by our DFT code, on a shifted 2×2×2 mesh, with the ions' part from the harmonic modes at Γ. One soft mode can dominate that part in a cell.", "known_error": "These weren't themselves checked against measurements. In 356 oxide cells both constants were a median 2% above those of a method in VASP, whose static constant erred by about 25% against measured oxides. That one was 1.6 to 1.8 times too high for five of nine films with much La or Zr, and only 0.4 to 0.6 of the four highest measured constants, those of Nb₂O₅, SrTa₂O₆, LaLuO₃ and a bismuth borate.", "electronic_dielectric_constant": 4.17, "static_dielectric_constant": 18.2, "mean_born_charges_e": {"Al": 3.02, "Hf": 4.98, "O": -2.38, "Sc": 3.74, "Ta": 5.93}}, "run_times": ["r²SCAN+rVV10 relaxation, perturbation theory with a field and Allen–Feldman sums in our DFT code (99 atoms): 695 s on 16 vCPUs (AMD EPYC)."]}